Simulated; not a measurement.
{"formula": "Sr3Pt4Si2", "space_group": "C2/m", "property": "orbital make-up of the electronic states", "method": {"name": "r²SCAN, with Löwdin's projections of the states", "program": "our DFT code", "known_error": "In our tests on 61 crystals, our DFT code and VASP agreed within 0.05 eV on a centre and 1 point on a share nine times in ten, but another choice of orbitals often changes a share by 10 to 60% of itself, and typically moves a centre by 0.1 eV, or by 0.3 for an early metal's d and 0.7 for a metal's p."}, "notes": ["Our DFT code projects the states on free atoms' orbitals, made orthogonal by Löwdin's method, and our own script averages over energy, so counts and shares are approximate.", "A shell's centre is the mean energy of the middle 80% of its filled states, over all its element's atoms, and its marks are the means around their 10% and 90% points. Its count includes its share of the bonds, so a formally empty shell has one too.", "Energies are from the Fermi level, and states are counted down to −12 eV, or −17 for Si 3p. A shell may have gaps between its marks, so its centre is a mean and needn't be a level. Weight in a distant band can pull a mark far out, and the centre too.", "Densities of states are of both spins, and are converged to about 5%, except beside narrow peaks and in dips. Those at the Fermi level are averaged over about 0.1 eV, so beside a steep edge they take in its tail.", "The rest of the states lies in shells that aren't named, such as most elements' outer s, or in no orbital, as between the atoms. Most metals' empty p shells aren't projected on, so their neighbours' counts and shares take in part of that weight.", "The empty d shell of Sr is projected on for the shares, and not for the counts.", "The d shell of Sr is wide enough to take in part of the neighbours' states, so its weight at the Fermi level can be too high.", "These states are calculated without spin–orbit coupling, which would split Pt 5d."], "structure": {"cell": {"a": 11.59, "b": 4.211, "c": 9.014, "beta": 112.09}, "sites": [["Sr", "2a", 0, 0, 0], ["Sr", "4i", 0.3911, 0, 0.3073], ["Pt", "4i", 0.1639, 0, 0.4233], ["Pt", "4i", 0.2782, 0, 0.924], ["Si", "4i", 0.3291, 0, 0.6949]], "relaxed_in": "r²SCAN", "starting_structure": "a calculated one from the Alexandria database"}, "values": {"filled_shells": {"Pt 5d": {"electrons_per_atom": 9.2, "centre_eV": -3.44, "lower_mark_eV": -5.2, "upper_mark_eV": -1.9}, "Si 3p": {"electrons_per_atom": 3.1, "centre_eV": -3.62, "lower_mark_eV": -6.1, "upper_mark_eV": -0.5}}, "states_at_the_fermi_level_per_eV_per_atom": 0.35, "mean_states_per_eV_per_atom_in_ranges_from_the_fermi_level": {"−1.5 to 0 eV": 0.41, "−0.3 to 0 eV": 0.49, "0 to 0.3 eV": 0.26, "0 to 1.5 eV": 0.44}, "shares_at_the_fermi_level_percent": {"Si 3p": 26, "Sr 4d": 26, "Pt 5d": 25, "the rest": 23}, "states_at_the_fermi_level_per_eV_per_atom_of_its_element": {"Sr 4d": 0.27, "Pt 5d": 0.2, "Si 3p": 0.41}}, "ground_state": {"method": "r²SCAN", "program": "our DFT code", "energy_above_hull_meV_per_atom": 47, "magnetic_order": "none"}, "notes_on_the_results": {"notes": ["Within 1.5 eV of the Fermi level the density of states, per eV and atom and averaged over about 0.1 eV, is highest (0.62) at +0.65 eV. Within 1.5 eV of the Fermi level it is lowest (0.26) at +0.15 eV."]}, "run_times": {"this_property": ["Our DFT code, r²SCAN single point with density of states, 2 runs (9 atoms, 10×10×10 k-mesh, 18×18×18 k-mesh for the density of states): 90 s to 1.9 min each on 16 vCPUs (AMD EPYC).", "Of these, the runs added for the analysis of the shells (methods run: r²SCAN) used 24 vCPU-minutes.", "Of these, the runs added for the analysis of the Fermi level (methods run: r²SCAN) used 30 vCPU-minutes.", "A calculation may also rest on runs that weren't added for it."]}}